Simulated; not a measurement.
{"formula": "Sc2RhGa", "space_group": "P4/mmm", "property": "plasma frequency and Fermi velocity", "method": {"name": "r²SCAN", "program": "The DFT code and BoltzTraP2 26.3.1", "known_error": "In our tests on 28 metals, its plasma frequencies missed the measured ones by 13% in the median and were mostly too high, most of all in the magnets Fe and FeSn, at 1.7 and 2.6 times the measured."}, "notes": ["BoltzTraP2 interpolated the bands from 1694 irreducible k-points. The sums over the Fermi surface are at 300 K, without spin–orbit coupling. The plasma frequency is Drude's, unscreened. All electrons are taken to have one mean free path λ, which isn't calculated. Correlations that make electrons heavier are left out."], "caution": "The crystal's structure or ground state is in some doubt; see the notes after the results.", "values": {"plasma_frequency_eV": 5.0, "rms_fermi_velocity_1e5_m_per_s": 5.84, "resistivity_times_mean_free_path_1e-16_ohm_m2": 11.7, "lowest_plasma_frequency_eV": 4.99, "highest_plasma_frequency_eV": 5.0, "resistivity_times_mean_free_path_along_best_axis_1e-16_ohm_m2": 11.6, "resistivity_times_mean_free_path_along_worst_axis_1e-16_ohm_m2": 11.7}, "structure": {"cell": {"a": 4.602, "c": 3.322}, "sites": [["Sc", "2e", 0, 0.5, 0.5], ["Rh", "1a", 0, 0, 0], ["Ga", "1c", 0.5, 0.5, 0]], "relaxed_in": "r²SCAN", "starting_structure": "a calculated one from the Alexandria database"}, "ground_state": {"method": "r²SCAN", "program": "dft", "energy_above_hull_meV_per_atom": 45, "magnetic_order": "none"}, "notes_on_the_results": {"notes": ["The plasma frequency is 5.00 eV in the ab plane and 4.99 along c, with a root mean square of 5.00. On their own k-mesh, these sums have 0.49 states per eV and atom at the Fermi level.", "The resistivity times λ is 11.7 × 10⁻¹⁶ Ω m² in the ab plane and 11.6 along c, with a harmonic mean of 11.7.", "The remaining notes are on the crystal's structure and ground state.", "Another structure of this formula, one from Alexandria in space group P4/mmm too but with its atoms arranged differently, lies 21 meV per atom below the crystal."]}, "run_times": {"this_property": ["r²SCAN single point with band energies, 6 runs (4 atoms, 576 k-points): from 15 s (bands at 320 k-points) to 21 s (bands at 272 k-points) on 4 vCPUs (Intel Xeon), summing to 1.8 min.", "r²SCAN single point with band energies (4 atoms, 576 k-points, bands at 1,694 k-points): 7 s on 16 vCPUs (AMD EPYC).", "BoltzTraP2, band interpolation and Boltzmann transport, 4 runs (4 atoms, 4 bands): from 6 s (110 irreducible k-points) to 19 s (1,694 irreducible k-points) on 4 vCPUs (Intel Xeon), summing to 41 s.", "Together these used 12 vCPU-minutes."]}}